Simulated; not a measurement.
{"formula": "SrFeGaP", "space_group": "P4/nmm", "property": "orbital make-up of the electronic states", "method": {"name": "r²SCAN, with Löwdin's projections of the states", "program": "our DFT code", "known_error": "In our tests on 61 crystals, our DFT code and VASP agreed within 0.05 eV on a centre and 1 point on a share nine times in ten, but another choice of orbitals often changes a share by 10 to 60% of itself, and typically moves a centre by 0.1 eV, or by 0.3 for an early metal's d and 0.7 for a metal's p."}, "notes": ["Our DFT code projects the states on free atoms' orbitals, made orthogonal by Löwdin's method, and our own script averages over energy, so counts and shares are approximate.", "A shell's centre is the mean energy of the middle 80% of its filled states, over all its element's atoms, and its marks are the means around their 10% and 90% points. Its count includes its share of the bonds, so a formally empty shell has one too.", "Energies are from the Fermi level, and states are counted down to −12 eV, or −17 for Ga 4s, Ga 4p and P 3p. A shell may have gaps between its marks, so its centre is a mean and needn't be a level. Weight in a distant band can pull a mark far out, and the centre too.", "Densities of states are of both spins, and are converged to about 5%, except beside narrow peaks and in dips. Those at the Fermi level are averaged over about 0.1 eV, so beside a steep edge they take in its tail.", "The rest of the states lies in shells that aren't named, such as most elements' outer s, or in no orbital, as between the atoms. Most metals' empty p shells aren't projected on, so their neighbours' counts and shares take in part of that weight.", "The empty d shell of Sr is projected on for the shares, and not for the counts.", "The d shell of Sr is wide enough to take in part of the neighbours' states, so its weight at the Fermi level can be too high.", "The remaining notes are on the crystal's structure and ground state.", "r²SCAN puts the magnetic metals Cr, Fe and Co too low in energy beside many of their compounds, so one that has been made can seem unstable, most of all where that element is among its competing phases.", "In square sheets of Fe in tetrahedra, r²SCAN gives moments that are too large, and often a gap. Real crystals with such sheets are mostly metals, with smaller moments or, as in FeSe and LiFeAs, no magnetic order.", "r²SCAN can give a metal moments that are too large, or that the real one lacks, and can choose the wrong order."], "caution": "The crystal's structure or ground state is in some doubt; see the notes after the results.", "values": {"filled_shells": {"Fe 3d": {"electrons_per_atom": 6.8, "centre_eV": -2.89, "lower_mark_eV": -5.1, "upper_mark_eV": -0.8}, "Ga 4s": {"electrons_per_atom": 1.3, "centre_eV": -5.81, "lower_mark_eV": -8.9, "upper_mark_eV": -1.9}, "Ga 4p": {"electrons_per_atom": 2.2, "centre_eV": -2.61, "lower_mark_eV": -7.2, "upper_mark_eV": -0.4}, "P 3p": {"electrons_per_atom": 4.3, "centre_eV": -4.01, "lower_mark_eV": -5.7, "upper_mark_eV": -1.6}}, "states_at_the_fermi_level_per_eV_per_atom": 0.45, "mean_states_per_eV_per_atom_in_ranges_from_the_fermi_level": {"−1.5 to 0 eV": 0.59, "−0.3 to 0 eV": 0.42, "0 to 0.3 eV": 0.52, "0 to 1.5 eV": 0.74}, "shares_at_the_fermi_level_percent": {"Fe 3d": 35, "Ga 4p": 27, "Sr 4d": 21, "P 3p": 6, "Ga 4s": 3, "the rest": 8}, "states_at_the_fermi_level_per_eV_per_atom_of_its_element": {"Sr 4d": 0.37, "Fe 3d": 0.63, "Ga 4s": 0.056, "Ga 4p": 0.49, "P 3p": 0.11}}, "structure": {"origin_choice": 2, "cell": {"a": 3.829, "c": 11.489}, "sites": [["Sr", "2c", 0.25, 0.25, 0.2474], ["Fe", "2a", 0.75, 0.25, 0], ["Ga", "2b", 0.75, 0.25, 0.5], ["P", "2c", 0.25, 0.25, 0.8877]], "relaxed_in": "r²SCAN", "starting_structure": "a calculated one from the Alexandria database"}, "ground_state": {"method": "r²SCAN", "program": "our DFT code", "energy_above_hull_meV_per_atom": 146, "magnetic_order": "antiferromagnetic"}, "notes_on_the_results": {"notes": ["Within 1.5 eV of the Fermi level the density of states, per eV and atom and averaged over about 0.1 eV, is highest (1.06) at −1.25 eV. It stays above half of that from −1.53 to −0.93 eV, which reaches beyond those 1.5 eV. Within 1.5 eV of the Fermi level it is lowest (0.30) at −0.35 eV.", "The remaining notes are on the crystal's structure and ground state.", "In its magnetic order, a distortion strains the crystal by up to 0.9%, which is averaged out in the structure that is given."]}, "run_times": {"this_property": ["Our DFT code, r²SCAN single point with density of states, 2 runs (16 atoms, 7×7×7 k-mesh, 13×13×13 k-mesh for the density of states, spin-polarised): 1.8 to 1.9 min each on 16 vCPUs (AMD EPYC).", "Of these, the runs added for the analysis of the shells (methods run: r²SCAN) used 30 vCPU-minutes.", "Of these, the runs added for the analysis of the Fermi level (methods run: r²SCAN) used 29 vCPU-minutes.", "A calculation may also rest on runs that weren't added for it."]}}